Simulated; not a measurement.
{"formula": "PtCuAl2", "space_group": "Fm-3m", "property": "plasma frequency and Fermi velocity", "method": {"name": "r²SCAN", "program": "The DFT code and BoltzTraP2 26.3.1", "known_error": "In our tests on 28 metals, its plasma frequencies missed the measured ones by 13% in the median and were mostly too high, most of all in the magnets Fe and FeSn, at 1.7 and 2.6 times the measured."}, "notes": ["BoltzTraP2 interpolated the bands from 349 irreducible k-points. The sums over the Fermi surface are at 300 K, without spin–orbit coupling. The plasma frequency is Drude's, unscreened. All electrons are taken to have one mean free path λ, which isn't calculated. Correlations that make electrons heavier are left out."], "structure": {"cell": {"a": 6.026}, "sites": [["Pt", "4a", 0, 0, 0], ["Cu", "4b", 0.5, 0.5, 0.5], ["Al", "8c", 0.25, 0.25, 0.25]], "relaxed_in": "r²SCAN", "starting_structure": "a calculated one from the Alexandria database"}, "values": {"plasma_frequency_eV": 7.45, "rms_fermi_velocity_1e5_m_per_s": 11.8, "resistivity_times_mean_free_path_1e-16_ohm_m2": 10.5}, "ground_state": {"method": "r²SCAN", "program": "dft", "energy_above_hull_meV_per_atom": 75, "magnetic_order": "none"}, "notes_on_the_results": {"notes": ["On their own k-mesh, these sums have 0.21 states per eV and atom at the Fermi level.", "The remaining notes are on the crystal's structure and ground state.", "The crystal's relaxation began in space group I4/mmm with 4 atoms in the primitive cell, and ended within 0.03 Å of the higher symmetry of space group Fm-3m."]}, "run_times": {"this_property": ["r²SCAN single point with band energies, 3 runs (4 atoms, 9×9×9 k-mesh): from 9 s (bands at 126 k-points) to 14 s (bands at 320 k-points) on 4 vCPUs (Intel Xeon), summing to 33 s.", "BoltzTraP2, band interpolation and Boltzmann transport, 2 runs (4 atoms, 3 bands): 7 s (349 irreducible k-points) and 10 s (126 irreducible k-points) on 4 vCPUs (AMD EPYC).", "Together these used 3.3 vCPU-minutes."]}}